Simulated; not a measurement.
{"title": "F₂ breaking the Ge–Ge back bond of (*Ge)₃GeF, on Ge(111), with one H on each top Ge atom", "sort": "cleavage of a back bond", "process": "chemical etching, by neutral molecules or atoms in a vacuum, with no ions, light or solvent", "equation": "(*Ge)₃GeF + F₂(g) → (*Ge)₂GeF₂ + *GeF", "notation": "A star marks an atom that is bound to the rest of the solid, a dot a dangling bond, and (g) one molecule or atom in the gas.", "surface": "Ge(111), with one H on each top Ge atom. On the reacting Ge atom, F took the place of H.", "molecules": ["F₂, fluorine"], "series": [{"series": "A molecule breaks one of a surface atom's bonds (the proton's relay: none; the surface: Ge(111), with one H on each top Ge atom; the site: 1; the bond: to *Ge (a back bond); the atom's end groups: F; the atom's bonds to the solid: 3)", "what_changes": "the etchant", "here": "F₂"}, {"series": "A molecule breaks one of a surface atom's bonds (the etchant: F₂; the proton's relay: none; the surface: Ge(111), with one H on each top Ge atom; the site: 1; the bond: to *Ge (a back bond); the atom's bonds to the solid: 3)", "what_changes": "the atom's end groups", "here": "F"}, {"series": "A molecule breaks one of a surface atom's bonds (the etchant: F₂; the proton's relay: none; the atom's end groups: F; the atom's bonds to the solid: 3; the kind of bond: one to the solid)", "what_changes": "the surface and its site, and where an atom has unlike bonds the one that breaks", "here": "Ge(111), with one H on each top Ge atom; site 1; (*Ge)₃GeF; bond to *Ge (a back bond)"}, {"series": "A molecule breaks one of a surface atom's bonds (the etchant: F₂; the proton's relay: none; the surface: Ge(111), with one H on each top Ge atom; the site: 1; the atom's end groups at first: F; the kind of bond: one to the solid; the earlier steps' gas: HF)", "what_changes": "the number of earlier steps on that atom", "here": "0, (*Ge)₃GeF, bond to *Ge (a back bond)"}, {"series": "A molecule breaks one of a surface atom's bonds (the etchant: X₂; the proton's relay: none; the surface: Ge(111), with one H on each top Ge atom; the site: 1; the bond: to *Ge (a back bond); the atom's end groups: X; the atom's bonds to the solid: 3)", "what_changes": "the halogen X", "here": "F"}], "method": {"slab": "The slab was cut from the bulk crystal, with 3 bilayers and an H-capped back. The lowest bilayer and its H are held. For this record DFT relaxed all but the 27 held atoms of the slab's 72 (Ge₅₄H₁₇F), in a periodic cell of 12.00 by 12.00 Å at 120° (1.25 nm²) that is 22.5 Å high. The cell's sides and the held atoms' places were set beforehand, with our DFT code, another plane-wave PAW code.", "dft": "Plane-wave PAW DFT in VASP 6.6.1, with a cutoff of 500 eV, a 2×2 mesh of k-points shifted from Γ by 0.5 and 0.5 of a step, Gaussian smearing of 0.01 eV and a dipole correction. Each gas is one molecule in a box, at the same cutoff. The PAW datasets are VASP's F_GW_new, Ge_GW, Ge_d and H_GW, whose projectors are applied in real space on slabs. Of an element's two, the one with the d shell as valence is for its atoms in the bonds that the search named, those that leave, those bound to N, O or F before the step, and a gas's. Structures were converged on r²SCAN+rVV10's own forces, to 0.03 eV/Å unless a doubt says otherwise, by our optimiser, in which a learned potential only chooses the next point. Each energy is then a single point from a fresh start, with its total moment held at a whole number. Where a closed shell on a slab had orbitals that polarise easily, or a narrow gap, a start with opposed moments was tried too, and a triplet if that won, if the gap was narrow or, in r²SCAN+rVV10, if one atom had filled and empty levels close together. A molecule with a small gap was tried at other total moments. Other methods began from r²SCAN+rVV10's moments, and on a slab kept an open shell's total. The lowest state is given, and that search can miss a lower one. The values in HSE06-D3(BJ), rev-vdW-DF2 and RPBE are such single points on r²SCAN+rVV10's structures, and not those methods' own minima or saddles. RPBE has no dispersion term, so can put a state that dispersion binds, as it does a large adsorbed molecule, far too high. The values on a finer k-mesh are single points on the same structures. Short launches in RPBE start each run, seed its spins, and print the charges of r²SCAN+rVV10's orbitals, which they then hold still. Their energies and forces, of which VASP can warn, aren't used. HSE06's exact exchange is on VASP's coarser grid (PRECFOCK = Fast), which by an estimate puts about 1% of such cases off by 0.02 to 0.05 eV, or over 10% of a small value.", "search": "Paths were searched with the potential PET-MAD (PET-MAD-S 1.6, learned from r²SCAN without spin), with D3(BJ) added. From 3 choices of reacting atoms it relaxed 80 poses with the bonds half made, tried to climb from 8 of them to saddles, and drove the bonds from 26 other starts, and found 0 paths. A path, or another reaction altogether, may exist. Beside those counts, a second search from 26 new starts, with another learned potential, offered DFT no further path. Paths that begin after some other reaction were refused. That was so for 8 of the first search's tries, so another reaction may come first. Products with no other broken bond were also sought from every side of the bond. A further try sought open lines along which to lead the etchant to the bond, but none looked promising in PET-MAD, so DFT followed none.", "zero_point_terms": "They are harmonic, from the vibrations of 12 atoms at and around the reacting bonds, with all the others held. DFT's are from central differences of 0.03 Å, which soften the turning of an X–H, so that a free H₂'s or HF's reads up to about 200i cm⁻¹. "}, "known_errors": ["Where 17 saddles from the same search were set against experiments, mostly for small molecules on silicon and metals, r²SCAN+rVV10's energy from the gas was off by 0.38 eV on average (70% of their mean size), and too low in 16. Against seven measured activation energies of eliminations from silanes, halodisilanes and germanes in the gas, r²SCAN+rVV10 with zero-point terms was off by 0.18 eV on average (8%), and missed our mark on the changes between like reactions (0.28 eV off, or about 100% of their mean size). On those molecules ωB97M-V (7%) and CCSD(T) (5%) met our marks. The highest step of one atom's removal didn't predict the measured activation energies of eight whole etches of Si and SiO₂, and missed our mark. Three of those, all by halogens or their atoms, had a stage for which no path to a stable product was found, and the other five were off by 0.8 eV on average (about 80%). These checks, and any counts of repeated searches, are from calculations in our DFT code, another code. The quickest 26 of 28 steps that were searched afresh in both codes had the same sort of outcome, though in one a search found only a part of the path. Their r²SCAN+rVV10 barriers and other energies differed by a mean 0.018 eV (under 2%), and by at most 0.05 eV but for two reaction energies (0.13 and 0.28 eV), whose searches probably found different products. The other 2 weren't compared.", "In a random 44 steps with a whole barrier, a harder search from another seed moved that by a mean 0.04 eV (3%), and lowered no highest saddle by over 0.05 eV, but in two it found only a barrier 0.3 or 0.5 eV (5 or 48%) higher. Of eight with a partial or stray path, it lowered one by 1.05 eV (75% of those barriers' mean). Of 11 with no barrier, it gave a saddle in one. ", "Energies are electronic ones, extrapolated to no smearing, with no zero-point, thermal or entropy terms and no spin–orbit coupling. They hold for this slab and coverage, and the slab's size wasn't varied for this case."], "doubts": ["In this step both of the molecule's halves form new bonds. A step in which one atom is taken and the rest escapes as a radical wasn't searched, and may be easier."], "reacting_bonds": {"mechanism_searched": "The reacting Ge atom gains F, and the Ge atom from which it parts gains F.", "where_the_product's_search_began": "directly", "bonds_to_form": ["Ge46–F73", "Ge39–F74"], "bonds_to_break": ["F73–F74", "Ge46–Ge39"]}, "outcome": "No path for this step was found, so the barrier is unknown. The search ended thus: “The search with the potential found no path.” The product is the lowest that a separate search with the potential found, relaxed by DFT.", "values": [{"quantity": "barrier", "definition": "No path was found.", "eV": null}, {"quantity": "reaction energy", "definition": "The energy of the surface after the step less that of the reactants apart. It's negative where the step releases energy. In the surface after the step F74 lies 1.7 Å under Ge46, where it may not get directly from the gas.", "eV": {"r²SCAN+rVV10": -5.72, "HSE06-D3(BJ)": -5.4, "rev-vdW-DF2": -5.4, "RPBE": -4.69, "r²SCAN+rVV10 on a finer k-mesh": -5.72}, "agreement": "The slab's 3 methods with dispersion agree on the sign, and span 0.32 eV, or 6% of r²SCAN+rVV10's value. RPBE, without dispersion, has the same sign as r²SCAN+rVV10.", "zero_point_term_to_add_eV": {"r²SCAN+rVV10": 0.05}}], "states": {"about": "All of these are r²SCAN+rVV10's, unless a key names another method. An atom's number is its place in the cell, and a bonded neighbour is any atom within about 1.3 times the sum of the covalent radii, which at a saddle can be a mere contact. Energies count from the surface before the step, with any arriving gas far away. Stiff vibrations are the harmonic ones above 1300 cm⁻¹, of the atoms around the reacting bonds alone. A slab's gap and edges are those of the whole thin slab at its k-points, surface states and underside included, so they aren't the material's own. Those points omit Γ, so they can overstate even the slab's gap, and serve only to compare states. Where a molecule has no bound empty level, its LUMO is a state of its box. The dipole is the whole cell's, and is positive where its positive end is on top. Bader's charges are left out where their basins were doubtful, and on a slab with covalent bonds between like atoms, where their signs can mislead. Hirshfeld's are on another scale, and are usually several times smaller. ", "in_order": [{"state": "the surface before the step", "is": "a minimum", "lengths_Å": {"Ge46–Ge39": 2.44}, "stiff_vibrations_per_cm": [2072, 2076], "bonded_neighbours_Å": {"Ge39": "Ge54 2.43, Ge48 2.44, Ge46 2.44, Ge30 2.44", "Ge46": "F72 1.77, Ge40 2.44, Ge39 2.44, Ge37 2.44"}, "hirshfeld_charges_e": {"Ge39": 0.0, "Ge46": 0.17}, "gap_eV": {"r²SCAN+rVV10": 1.48, "HSE06-D3(BJ)": 1.82}, "band_edges_from_the_vacuum_eV": {"r²SCAN+rVV10": {"highest_filled": -4.99, "lowest_empty": -3.5}, "HSE06-D3(BJ)": {"highest_filled": -5.17, "lowest_empty": -3.36}}, "dipole_e_Å": -0.22}, {"state": "the arriving gas", "is": "a molecule of F₂", "lengths_Å": {"F73–F74": 1.4}, "bonded_neighbours_Å": {"F73": "F74 1.40", "F74": "F73 1.40"}, "hirshfeld_charges_e": {"F73": 0.0, "F74": 0.0}, "homo_lumo_gap_eV": {"r²SCAN+rVV10": 4.66, "HSE06-D3(BJ)": 7.13}}, {"state": "the surface after the step", "is": "a minimum", "energy_eV": -5.72, "lengths_Å": {"Ge46–F73": 1.76, "Ge39–F74": 1.84, "F73–F74": 2.56, "Ge46–Ge39": 3.62}, "stiff_vibrations_per_cm": [2093, 2097], "bonded_neighbours_Å": {"Ge39": "F74 1.84, Ge30 2.39, Ge48 2.41, Ge54 2.41", "Ge46": "F73 1.76, F72 1.78, F74 2.22, Ge37 2.44, Ge40 2.44", "F73": "Ge46 1.76", "F74": "Ge39 1.84, Ge46 2.22"}, "hirshfeld_charges_e": {"Ge39": 0.15, "Ge46": 0.33, "F73": -0.23, "F74": -0.17}, "gap_eV": {"r²SCAN+rVV10": 1.61, "HSE06-D3(BJ)": 1.95}, "band_edges_from_the_vacuum_eV": {"r²SCAN+rVV10": {"highest_filled": -5.23, "lowest_empty": -3.61}, "HSE06-D3(BJ)": {"highest_filled": -5.41, "lowest_empty": -3.46}}, "dipole_e_Å": -0.33, "other_bonds_since_the_reactants": "Ge46–F74 formed"}]}, "structures": {"about": "Positions in Å of the reacting groups and the atoms that hold them, with the vacuum along +z. The minima and saddles are r²SCAN+rVV10's. The slab is periodic in its plane, so two bonded atoms may be printed a cell apart.", "the surface before the step": "Ge30 4.00 4.61 11.61; Ge37 1.98 8.09 14.06; Ge39 4.00 4.59 14.06; Ge40 6.03 8.09 14.06; Ge46 4.01 6.93 14.76; Ge48 6.01 3.46 14.86; Ge54 2.00 3.46 14.85; F72 4.01 6.92 16.53", "the surface after the step": "Ge30 4.00 4.48 11.43; Ge37 1.94 8.25 14.17; Ge39 4.01 4.37 13.82; Ge40 6.08 8.25 14.17; Ge46 4.01 7.67 15.32; Ge48 6.02 3.57 14.86; Ge54 1.99 3.57 14.86; F72 4.01 8.73 16.74; F73 4.01 6.14 16.21; F74 4.00 6.20 13.65"}, "run_times": ["r²SCAN+rVV10 relaxation in VASP, with the learned potential PET-MAD choosing the steps (72 atoms): 2,576 s on 16 vCPUs (AMD EPYC).", "r²SCAN+rVV10 single point in VASP, after a rough start in RPBE, 11 runs (72 to 74 atoms): 229 to 12,166 s each on 32 vCPUs (AMD EPYC, Intel Xeon).", "search for the step's paths with the learned potential PET-MAD and D3(BJ), 2 runs (74 atoms): 433 to 3,810 s each on 16 vCPUs (AMD EPYC).", "starts for a second search with the learned potential PET-MAD and D3(BJ), 2 runs (74 atoms): 204 to 224 s each on 8 vCPUs (AMD EPYC).", "searches for saddles and their ends with a learned potential, and not DFT, 2 runs (74 atoms): 137 to 210 s each on one shared H100.", "search for the lowest product with the learned potential PET-MAD and D3(BJ) (74 atoms): 170 s on 16 vCPUs (AMD EPYC).", "r²SCAN+rVV10 relaxation in VASP, with the learned potential PET-MAD choosing the steps, 4 runs (72 to 74 atoms): 301 to 666 s each on 32 vCPUs (AMD EPYC, Intel Xeon).", "r²SCAN+rVV10 relaxation of a molecule in VASP, with the learned potential PET-MAD choosing the steps (2 atoms): 123 s on 8 vCPUs (AMD EPYC).", "r²SCAN+rVV10 single point of a molecule in VASP, after a rough start in RPBE, 2 runs (2 atoms): 45 to 95 s each on 8 vCPUs (AMD EPYC).", "rev-vdW-DF2 single point of a molecule in VASP, after a rough start in RPBE (2 atoms): 82 s on 8 vCPUs (AMD EPYC).", "RPBE single point of a molecule in VASP, after a rough start in RPBE (2 atoms): 48 s on 8 vCPUs (AMD EPYC).", "HSE06-D3(BJ) single point of a molecule in VASP, after a rough start in RPBE (2 atoms): 30 s on 8 vCPUs (AMD EPYC).", "rev-vdW-DF2 single point in VASP, after a rough start in RPBE, 4 runs (72 to 74 atoms): 177 to 273 s each on 16 vCPUs (AMD EPYC, Intel Xeon).", "RPBE single point in VASP, after a rough start in RPBE, 4 runs (72 to 74 atoms): 156 to 204 s each on 16 vCPUs (AMD EPYC, Intel Xeon).", "HSE06-D3(BJ) single point in VASP, after a rough start in RPBE, 4 runs (72 to 74 atoms): 619 to 2,372 s each on 32 vCPUs (AMD EPYC, Intel Xeon).", "r²SCAN+rVV10 force constants by finite differences in VASP, 4 runs (72 to 74 atoms): 4,411 to 6,387 s each on 32 vCPUs (AMD EPYC, Intel Xeon).", "r²SCAN+rVV10 force constants by finite differences in VASP (2 atoms): 323 s on 8 vCPUs (AMD EPYC).", "r²SCAN+rVV10 search for saddles and their ends in VASP, with the learned potential PET-MAD choosing the steps (74 atoms): 9,852 s on 32 vCPUs (AMD EPYC).", "search for open lines to the bond with the learned potential PET-MAD and D3(BJ) (74 atoms): 427 s on 16 vCPUs (AMD EPYC).", "search for an intact product with the learned potential PET-MAD and D3(BJ) (74 atoms): 325 s on 16 vCPUs (AMD EPYC)."]}